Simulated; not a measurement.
{"formula": "ScHfIrZn", "space_group": "F-43m", "property": "Mössbauer parameters", "of": {"nucleus": "193Ir"}, "method": {"name": "r²SCAN", "program": "dft", "known_error": "In our tests its isomer shifts missed 7 measured ones by 0.12 mm/s on average, of a range of 2.5, but none was in an alloy."}, "notes": ["The parameters are for atoms at rest. They are calculated with harder PAW data than usual. Velocities are for the γ ray of 73 keV.", "The isomer shift is against Ir metal, from the density at the nucleus by a straight line that is fitted to the measured shifts of 7 sites. So few sites make the known error itself unsure, and five of them are complex ions, which we calculated in salts of our own choice.", "The values leave out spin–orbit coupling."], "structure": {"cell": {"a": 6.54}, "sites": [["Sc", "4a", 0, 0, 0], ["Hf", "4b", 0.5, 0.5, 0.5], ["Ir", "4c", 0.25, 0.25, 0.25], ["Zn", "4d", 0.75, 0.75, 0.75]], "relaxed_in": "r²SCAN", "starting_structure": "a calculated one from the Alexandria database"}, "values": {"sites": {"Ir": {"isomer_shift_mm_per_s": 1.78, "quadrupole_splitting_mm_per_s": 0}}}, "ground_state": {"method": "r²SCAN", "program": "dft", "energy_above_hull_meV_per_atom": 49, "magnetic_order": "none"}, "notes_on_the_results": {"notes": ["By Löwdin's projections, Ir's d orbitals hold 8.03 electrons. These counts move charge from anions to cations, so they compare only between sites with like neighbours, and to about 0.03 electron."]}, "run_times": {"this_property": ["r²SCAN single point with electric field gradients, 2 runs (4 atoms, 800 eV cutoff): 50 s (18×18×18 k-mesh) and 1.7 min (24×24×24 k-mesh) on 4 vCPUs (AMD EPYC).", "r²SCAN single point (4 atoms, 15×15×15 k-mesh): 20 s on 4 vCPUs (AMD EPYC).", "Together these used 11 vCPU-minutes."]}}